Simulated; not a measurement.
{"formula": "Na2Ti3O7", "space_group": "P2_1/m", "property": "the electronic and static permittivities, Born charges and optical vibrations at Γ", "method": {"name": "the dielectric response, starting from the crystal as relaxed in PBE0", "program": "our DFT code", "run_in": "PBE0", "as_run": ["Our DFT code calculated the response to a field and the vibrations at Γ by perturbation theory in PBE0, for the relaxed crystal. The force constants come from a coarser k-mesh than usual, and are corrected by the change that r²SCAN shows between the two."], "by_quantity": ["birefringence: PBE0, of the electrons alone, at long wavelengths; in size", "refractive index: PBE0, of the electrons alone, at long wavelengths"], "in_general": "Perturbation theory gives the electronic permittivity and, except in most magnets, the Born charges. Where it can't take the ground state's functional, another stands in. Harmonic vibrations give the ions' part. Against measurements, r²SCAN's electronic permittivity was typically 5% off (HSE06's 2%), at worst 31% high or 66% low, and the top frequency 3%. Across 120 crystals, r²SCAN's static permittivity was typically 4% off below 20, and 21% above. Our DFT code gives the electrons' response and force constants. A repeat uses VASP. Our own scripts take slopes where runs give only forces or Berry phases, impose symmetry and sum rules, find the modes, and apply Gonze and Lee's formulas."}, "notes": ["Our DFT code calculated the response to a field and the vibrations at Γ by perturbation theory in PBE0, for the relaxed crystal. The force constants come from a coarser k-mesh than usual, and are corrected by the change that r²SCAN shows between the two."], "structure": {"cell": {"a": 8.569, "b": 3.775, "c": 9.126, "beta": 101.65}, "sites": [["Na", "2e", -0.001, 0.25, 0.1573], ["Na", "2e", 0.1792, 0.25, 0.5885], ["Ti", "2e", 0.5319, 0.25, 0.2801], ["Ti", "2e", 0.6461, 0.25, 0.9842], ["Ti", "2e", 0.7477, 0.25, 0.6752], ["O", "2e", 0.3064, 0.25, 0.3183], ["O", "2e", 0.4161, 0.25, 0.0443], ["O", "2e", 0.515, 0.25, 0.7533], ["O", "2e", 0.6507, 0.25, 0.4608], ["O", "2e", 0.7173, 0.25, 0.1858], ["O", "2e", 0.8225, 0.25, 0.9078], ["O", "2e", 0.9412, 0.25, 0.6539]], "relaxed_in": "PBE0", "starting_structure": "a measured one from the Crystallography Open Database"}, "values": {"electronic_permittivity": 3.79, "static_permittivity": 26.5, "refractive_index": 1.947, "birefringence": 0.22, "lowest_optical_vibration_at_Γ_in_cm⁻¹": 65, "highest_vibration_at_Γ_without_the_longitudinal_shift_in_cm⁻¹": 936, "highest_vibration_at_Γ_with_the_longitudinal_shift_in_cm⁻¹": 982}, "notes_on_the_results": {"notes": ["Electronic permittivity ε∞, with the ions held: 3.89 along b, and from 3.32 to 4.17 in the plane of a and c, with a mean of 3.79. Well below the gap and above the vibrations, the mean gives a refractive index of 1.947, and the birefringence is 0.220.", "Born charges in e, as means over directions, with their range over an element's sites: Na +1.19 to +1.21, Ti +4.52 to +4.93, O −2.63 to −1.99.", "Static permittivity, with the ions free and the cell held: 21.1 along b, and from 9.33 to 48.9 in the plane of a and c, with a mean of 26.5. Of the 22.7 that the ions add to the mean, 6.84 comes from the vibration at 65 cm⁻¹ (kinetic energy 87% Na), 3.09 from that at 227 cm⁻¹ (36% O, 35% Ti and 28% Na) and 2.04 from that at 435 cm⁻¹ (88% O and 12% Ti). The polar vibrations' mean frequency, weighted by what each adds and taken over inverse squares, is 107 cm⁻¹.", "Optical vibrations at Γ, without the longitudinal shift, run from 65 to 936 cm⁻¹, and number 69. The lowest one's kinetic energy is 87% Na, and the highest one's 82% O and 18% Ti. With the field that a long polar wave brings, the highest frequency in any direction is 982 cm⁻¹."]}, "run_times": {"this_calculation": ["Our DFT code, PBE0 DFPT Γ-point phonons with their ground state (24 atoms, 18 k-points): 46 min on 16 vCPUs (AMD EPYC).", "Our DFT code, r²SCAN DFPT Γ-point phonons with their ground state, 2 runs (24 atoms): 4.0 min (18 k-points) and 12 min (36 k-points) on 16 vCPUs.", "Our DFT code, PBE0 single point (24 atoms, 12 k-points): 45 s on 16 vCPUs (AMD EPYC).", "Our DFT code, PBE0 DFPT permittivity and Born charges with their ground state (24 atoms, 12 k-points): 5.3 min on 16 vCPUs (AMD EPYC).", "Together these used 18 vCPU-hours."]}}